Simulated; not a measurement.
{"series": "Permittivity and gap: perovskite SrTiO₃ with n times 1 Sc for Ti and 1 interstitial H, in the lowest arrangement found, stress-free", "what_changes": "the share", "about": "These values are gathered from the members' own records, and the series may have further members that aren't given here. A pair of members is compared in the methods that have both. The methods disagree on it if two put it in opposite orders, each by more than any stated margin, and it's otherwise too close to tell if one is within that margin. Signs are counted likewise. A percentage is null where the mean size is within the margin. Agreement between methods doesn't show that they're right.", "quantities": [{"quantity": "1000 over the mean static permittivity", "methods_and_checks": [{"for": ["n = 0"], "about": "DFT in VASP at 0 K, in small ordered cells, from structures that the learned potential PET-MAD proposed. Each functional has its own relaxations. A ferroelectric cell's permittivity is that of one frozen domain. So a dopant or strain that makes it more polar can lower it here, and yet raise it at room temperature, by bringing the Curie point nearer. No such permittivity has a check against measurements. Of the checks against measurements that bear on such cells, r²SCAN+rVV10 passed 2 and missed 2, as the members' records say. Undoped SrTiO₃ is slightly ferroelectric here in r²SCAN+rVV10 and PBEsol, but not in the LDA, so a change that undoes this can raise its permittivity. The real crystal isn't polar even when cold, because of its ions' quantum motion, which is left out here."}, {"for": ["n = 1 in 8 formula units, Sr₈Ti₇ScHO₂₄", "n = 1 in 4 formula units, Sr₄Ti₃ScHO₁₂"], "about": "DFT in VASP at 0 K, in small ordered cells, from structures that the learned potential PET-MAD proposed. Each functional has its own relaxations. A ferroelectric cell's permittivity is that of one frozen domain. So a dopant or strain that makes it more polar can lower it here, and yet raise it at room temperature, by bringing the Curie point nearer. No such permittivity has a check against measurements. Of the checks against measurements that bear on such cells, r²SCAN+rVV10 passed 2 and missed 3, as the members' records say. It missed the check of changes with doping and alloying. A doped cell is one arrangement in one shape of cell, either of which can decide the sign of a change. Undoped SrTiO₃ is slightly ferroelectric here in r²SCAN+rVV10 and PBEsol, but not in the LDA, so a change that undoes this can raise its permittivity. The real crystal isn't polar even when cold, because of its ions' quantum motion, which is left out here."}], "members": [{"member": "n = 0", "note": "By formal charges, its ions' shifts give a polarisation in µC/cm² of 8.6 in r²SCAN+rVV10, 13.5 in PBEsol and 0 in the LDA. Its own record lists a doubt.", "PBEsol": 3.1, "LDA": 1.5}, {"member": "n = 1 in 8 formula units, Sr₈Ti₇ScHO₂₄", "note": "By formal charges, its ions' shifts give a polarisation in µC/cm² of 11.4 in r²SCAN+rVV10, 11.6 in PBEsol and 8.2 in the LDA. Its own record lists a doubt.", "PBEsol": 4.0, "LDA": 6.8}, {"member": "n = 1 in 4 formula units, Sr₄Ti₃ScHO₁₂", "note": "By formal charges, its ions' shifts give a polarisation in µC/cm² of 12.1 in r²SCAN+rVV10, 12.7 in PBEsol and 11.1 in the LDA. Its own record lists a doubt.", "PBEsol": 6.7, "LDA": 14.0}], "agreement": {"margin": 0.3, "all methods": {"on_each_member's_sign": {"agree": 3, "disagree": 0}, "on_each_pair's_order": {"agree": 3, "disagree": 0}}}}, {"quantity": "the permittivity between fields of ±1 MV/cm along the most polarisable axis", "methods_and_checks": [{"for": ["n = 0"], "about": "DFT in VASP at 0 K, in small ordered cells, from structures that the learned potential PET-MAD proposed. Each functional has its own relaxations. Of the checks against measurements that bear on such cells, r²SCAN+rVV10 passed none and missed 1, as the members' records say."}, {"for": ["n = 1 in 8 formula units, Sr₈Ti₇ScHO₂₄", "n = 1 in 4 formula units, Sr₄Ti₃ScHO₁₂"], "about": "DFT in VASP at 0 K, in small ordered cells, from structures that the learned potential PET-MAD proposed. Each functional has its own relaxations. Of the checks against measurements that bear on such cells, r²SCAN+rVV10 passed none and missed 1, as the members' records say. A doped cell is one arrangement in one shape of cell, either of which can decide the sign of a change."}], "members": [{"member": "n = 0", "note": "The field switches it in r²SCAN+rVV10 and PBEsol. Its own record lists a doubt.", "PBEsol": 267.0, "LDA": 195.0}, {"member": "n = 1 in 8 formula units, Sr₈Ti₇ScHO₂₄", "note": "The field switches it in PBEsol. Its own record lists a doubt.", "PBEsol": 147.0, "LDA": 124.0}, {"member": "n = 1 in 4 formula units, Sr₄Ti₃ScHO₁₂", "note": "Its own record lists a doubt.", "PBEsol": 117.0, "LDA": 90.2}], "agreement": {"margin": 5.8, "all methods": {"on_each_member's_sign": {"agree": 3, "disagree": 0}, "on_each_pair's_order": {"agree": 3, "disagree": 0}}}}, {"quantity": "the gap, in eV", "methods_and_checks": [{"for": ["n = 0"], "about": "DFT in VASP at 0 K, in small ordered cells, from structures that the learned potential PET-MAD proposed. Each functional has its own relaxations, but for the hybrids and any G₀W₀, which are on the r²SCAN+rVV10 structures. Of the checks against measurements that bear on such cells, HSE06 passed 1 and missed none, as the members' records say."}, {"for": ["n = 1 in 8 formula units, Sr₈Ti₇ScHO₂₄", "n = 1 in 4 formula units, Sr₄Ti₃ScHO₁₂"], "about": "DFT in VASP at 0 K, in small ordered cells, from structures that the learned potential PET-MAD proposed. Each functional has its own relaxations, but for the hybrids and any G₀W₀, which are on the r²SCAN+rVV10 structures. Of the checks against measurements that bear on such cells, HSE06 passed 1 and missed none, as the members' records say. A doped cell is one arrangement in one shape of cell, either of which can decide the sign of a change."}], "members": [{"member": "n = 0", "note": "Its own record lists a doubt.", "PBEsol": 2.12, "LDA": 1.98, "HSE06": 3.49, "dielectric-dependent hybrid": 3.42}, {"member": "n = 1 in 8 formula units, Sr₈Ti₇ScHO₂₄", "note": "Its own record lists a doubt.", "PBEsol": 1.98, "LDA": 1.95, "HSE06": 3.47, "dielectric-dependent hybrid": 3.54}, {"member": "n = 1 in 4 formula units, Sr₄Ti₃ScHO₁₂", "note": "Its own record lists a doubt.", "PBEsol": 1.96, "LDA": 1.93, "HSE06": 3.46, "dielectric-dependent hybrid": 3.63}], "agreement": {"margin": 0.02, "all methods": {"on_each_member's_sign": {"agree": 3, "disagree": 0}, "on_each_pair's_order": {"agree": 0, "disagree": 2, "too_close_to_tell": 1}}}}]}